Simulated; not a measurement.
{"formula": "V2Rh2Pd", "space_group": "P4/mbm", "property": "electric field gradients and quadrupole couplings", "method": {"name": "r²SCAN", "program": "our DFT code", "known_error": "In our tests on 74 crystals, none a known magnet or with a U, 83 quadrupole couplings lay typically 10% from the measured ones, but small ones can be far off, and in four salts with nearly degenerate d orbitals Fe's Mössbauer splittings were mostly 1.6 to 3 times too large."}, "notes": ["The gradients are for atoms at rest. Vzz is the tensor's principal value of largest size. A coupling is the size of eQVzz/h, for the isotope's tabulated quadrupole moment Q (Stone, IAEA, INDC(NDS)-0833, 2021).", "The gradient at Pd is what is left of large parts that cancel. In our repeats of gradients over 0.3 × 10²¹ V/m² that passed our other checks, our DFT code's and VASP's sizes differed by over a quarter at 3 of 36 sites of Pd and 12 of 55 of Pt."], "caution": "Some of these results are doubtful; see the notes after them.", "structure": {"cell": {"a": 7.145, "c": 2.781}, "sites": [["V", "4g", 0.165, 0.665, 0], ["Rh", "4h", 0.3661, 0.8661, 0.5], ["Pd", "2b", 0, 0, 0.5]], "relaxed_in": "r²SCAN", "starting_structure": "a calculated one from the Alexandria database"}, "values": {"sites": {"V": {"Vzz_1e21_V_per_m2": 3.84, "asymmetry": 0.09, "Vzz_axis": "at right angles to c", "isotope": "51V", "quadrupole_coupling_size_MHz": 4.83, "highest_NQR_line_MHz": 1.03}, "Rh": {"Vzz_1e21_V_per_m2": -2.16, "asymmetry": 0.67}, "Pd": {"Vzz_1e21_V_per_m2": -1.52, "asymmetry": 0.16, "isotope": "105Pd", "quadrupole_coupling_size_MHz": 24.2, "highest_NQR_line_MHz": 7.23}}}, "ground_state": {"method": "r²SCAN", "program": "our DFT code", "energy_above_hull_meV_per_atom": 104, "magnetic_order": "antiferromagnetic", "kind_of_order_is_decided_in_this_method": false}, "notes_on_the_results": {"notes": ["Among the atoms of V, Vzz lies along 2 different directions.", "By Löwdin's projections, V's d orbitals hold 3.82 electrons, and dxy + dx²−y² − (dxz + dyz)/2 − dz² is +0.13, with z along the axis of Vzz. These counts move charge from anions to cations, so they compare only between sites with like neighbours, and to about 0.03 electron. A positive imbalance makes Vzz more positive, but uneven p orbitals, which aren't counted, often outweigh it.", "At Rh and Pd, a coarser mesh of k-points may change the gradient by up to a quarter, or by 0.04 × 10²¹ V/m² where it is small.", "The gradients are those of the magnetic state, whose order, uneven filling of the orbitals or slight distortion can give a site a gradient or an asymmetry that the structure's symmetry forbids. Where it makes a site's atoms differ, the largest is given. Vzz runs from −2.16 to −2.06 at Rh. An NQR line leaves out the hyperfine field of that order, which would split it.", "The remaining notes are on the crystal's structure and ground state.", "The magnetic order is undecided, since the lowest states are too close to rank with confidence. Only some starts reach its moments, and DFT often gives such a metal moments that the real one lacks, so this one's may not be real."]}, "run_times": {"this_property": ["Our DFT code, r²SCAN single point with electric field gradients, 2 runs (20 atoms, spin-polarised): 2.4 min (650 k-points) and 3.5 min (320 k-points) on 16 vCPUs.", "Our DFT code, r²SCAN single point (20 atoms, 324 k-points, spin-polarised): 4.7 min on 16 vCPUs (Intel Xeon).", "Together these used 2.8 vCPU-hours."]}}